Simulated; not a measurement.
{"formula": "NdCo4B", "space_group": "P6/mmm", "property": "magnetic ground state among collinear orders", "method": {"name": "r²SCAN", "program": "our DFT code", "known_error": "On metals of V to Ni other than oxides and halides in our tests, it told rightly whether a magnet has a net moment or is an antiferromagnet in 82 of 96, made strong magnets' net moments 14% too large on average, and gave moments to 13 of 22 that have no magnetic order. Its competing phases and elements may have used one too. Put on one zero, their energies agreed within 0.13 meV per atom in nine of ten, but about one magnetic run in fifty ended in another state."}, "notes": ["The moments are spins alone, and a site's is that within a sphere whose radius is about 0.4 of its atom's shortest bond.", "A label such as Nd1 counts that element's sites, in the structure's order.", "Moments that are too large can reverse the polarisation's sign, as they do in iron.", "Nd is calculated as trivalent, with its 4f electrons held in the core, so their moment and levels are left out. Its PAW file is pslibrary's, regenerated with an added f projector that was set by agreement with VASP.", "r²SCAN puts the magnetic metals Cr, Fe and Co too low in energy beside many of their compounds, so one that has been made can seem unstable, most of all where that element is among its competing phases.", "In our tests r²SCAN made most magnetic metals' net moments too large, a few by over half. A weak moment can be several times too large, and even a large one may not be real."], "caution": "Some of these results are doubtful; see the notes after them.", "structure": {"cell": {"a": 5.108, "c": 6.777}, "sites": [["Nd", "1a", 0, 0, 0], ["Nd", "1b", 0, 0, 0.5], ["Co", "2c", "1/3", "2/3", 0], ["Co", "6i", 0.5, 0, 0.2872], ["B", "2d", "1/3", "2/3", 0.5]], "relaxed_in": "r²SCAN", "starting_structure": "a measured one from the Crystallography Open Database"}, "values": {"magnetic_order_without_4f_moments": "ferromagnetic", "kind_of_order_is_decided_in_this_method": false, "net_moment_without_4f_moments_μB_per_formula_unit": 4.4, "magnetisation_without_4f_moments_T": 0.67, "site_moments_without_4f_moments_μB": {"Nd1": -0.19, "Nd2": -0.19, "Co1": 1.93, "Co2": [1.31, 1.03], "B": -0.08}, "spin_polarisation_at_fermi_level_percent_without_4f_moments": -31, "list_of_orders": [{"order": "parallel spins with another filling of the orbitals", "energy_meV_per_magnetic_atom": -7.0}, {"order": "parallel spins", "energy_meV_per_magnetic_atom": 0}, {"order": "spins opposed in none of the Co1–Co2 pairs at 2.44 Å, all of the Co2–Co2 pairs at 2.88 Å and none of the Co1–Co1 pairs at 2.95 Å", "energy_meV_per_magnetic_atom": 2.0}, {"order": "spins opposed in all of the Co1–Co2 pairs at 2.44 Å, all of the Co2–Co2 pairs at 2.88 Å and none of the Co1–Co1 pairs at 2.95 Å", "energy_meV_per_magnetic_atom": 194}]}, "ground_state": {"method": "r²SCAN", "program": "our DFT code", "energy_above_hull_meV_per_atom": 77}, "notes_on_the_results": {"notes": ["By their coarse meshes of k-points, the list's energies can be several meV off.", "The polarisation is averaged over about 0.1 eV, and is negative since it favours the minority spin.", "The magnetic order is undecided, since no other order was obtained on this structure. The values are for the one that reached it.", "This is the lowest state found from 27 collinear starts. The list's distances and energies, per Co, are from rougher runs with fewer k-points, on the structure to which parallel spins first relaxed. The lowest of them is this state. The list leaves out further states, from +33 up.", "Parallel spins gain 11.6 meV per Co by a distortion that changes the crystal's symmetry, to which an opposed start led. No other order was obtained there, so none is compared with it.", "A distortion to a lower symmetry strains the crystal by up to 1.4% and shifts atoms by up to 0.03 Å, which is averaged out in the structure that is given."]}}